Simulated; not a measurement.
{"series": "The ions of Nb(NEt2)ₙ, in the gas", "what_changes": "the number of NEt2 ligands, n", "about": "These values are gathered from the members' own records, and the series may have further members that aren't given here. A pair of members is compared in the methods that have both. The methods disagree on it if two put it in opposite orders, each by more than any stated margin, and it's otherwise too close to tell if one is within that margin. Signs are counted likewise. A percentage is null where the mean size is within the margin. Agreement between methods doesn't show that they're right.", "quantities": [{"quantity": "the vertical ionisation energy, in eV", "methods_and_checks": ["Single points in PySCF, in a triple-zeta basis with diffuse functions (quadruple zeta for CCSD(T)), on ωB97X-D3(BJ) structures, with a shared spin–orbit shift and, unless the value is vertical, zero-point energy. A member may never have been made. The check that follows covers only the members that are marked as within it. On 24 measured vertical ionisation energies of transition metals' compounds (d⁰ and d¹⁰ halides and oxides, metallocenes and two carbonyls), ωB97M-V is off by a mean of 0.22 eV (2.3%), which passes the limit of 5% that was set beforehand, as do its trends."], "members": [{"member": "Nb(NEt2)", "ωB97M-V": 5.92, "PBE0-D3(BJ)": 6.07, "r²SCAN-D4": 6.12, "B2GP-PLYP-D3(BJ)": 5.96, "CCSD(T)": 6.08}, {"member": "Nb(NEt2)2", "ωB97M-V": 5.9, "PBE0-D3(BJ)": 5.86, "r²SCAN-D4": 5.77, "B2GP-PLYP-D3(BJ)": 5.74}, {"member": "Nb(NEt2)3", "ωB97M-V": 5.47, "PBE0-D3(BJ)": 5.38, "r²SCAN-D4": 5.25, "B2GP-PLYP-D3(BJ)": 5.21}], "agreement": {"margin": 0.05, "all methods": {"on_each_member's_sign": {"agree": 3, "disagree": 0}, "on_each_pair's_order": {"agree": 2, "disagree": 0, "too_close_to_tell": 1}}, "PBE0-D3(BJ) against ωB97M-V": {"on_each_member's_sign": {"agree": 3, "disagree": 0}, "on_each_pair's_order": {"agree": 2, "disagree": 0, "too_close_to_tell": 1}, "mean_difference": 0.00667, "mean_absolute_difference_as_percent_of_the_mean_size": 1.6, "mean_absolute_difference_in_changes_between_members_as_percent_of_their_mean_size": 53.3}, "r²SCAN-D4 against ωB97M-V": {"on_each_member's_sign": {"agree": 3, "disagree": 0}, "on_each_pair's_order": {"agree": 2, "disagree": 0, "too_close_to_tell": 1}, "mean_difference": -0.05, "mean_absolute_difference_as_percent_of_the_mean_size": 3.2, "mean_absolute_difference_in_changes_between_members_as_percent_of_their_mean_size": 93.3}, "B2GP-PLYP-D3(BJ) against ωB97M-V": {"on_each_member's_sign": {"agree": 3, "disagree": 0}, "on_each_pair's_order": {"agree": 2, "disagree": 0, "too_close_to_tell": 1}, "mean_difference": -0.127, "mean_absolute_difference_as_percent_of_the_mean_size": 2.7, "mean_absolute_difference_in_changes_between_members_as_percent_of_their_mean_size": 66.7}}}, {"quantity": "the adiabatic ionisation energy, in eV", "methods_and_checks": ["Single points in PySCF, in a triple-zeta basis with diffuse functions (quadruple zeta for CCSD(T)), on ωB97X-D3(BJ) structures, with a shared spin–orbit shift and, unless the value is vertical, zero-point energy. A member may never have been made. Each ion has the lowest form that any start reached. Other isomers weren't searched for, and may lie lower. The check that follows covers only the members that are marked as within it. On 23 measured adiabatic ionisation energies of transition metals' compounds (small oxides, carbonyls, Cp compounds and three monofluorides), ωB97M-V is off by a mean of 0.22 eV (2.9%), which passes the limit of 5% that was set beforehand, as do its trends."], "members": [{"member": "Nb(NEt2)", "note": "Nb(NEt2)⁺ has 2 new Nb–C contacts at a bonding distance (2.71, 2.73 Å). So this value isn't comparable with an intact ion's.", "ωB97M-V": 5.56, "PBE0-D3(BJ)": 5.69, "r²SCAN-D4": 5.75, "B2GP-PLYP-D3(BJ)": 5.58, "CCSD(T)": 5.67}, {"member": "Nb(NEt2)2", "note": "Nb(NEt2)2⁺ has 1 new Nb–C contact at a bonding distance (2.66 Å). So this value isn't comparable with an intact ion's.", "ωB97M-V": 5.47, "PBE0-D3(BJ)": 5.47, "r²SCAN-D4": 5.42, "B2GP-PLYP-D3(BJ)": 5.36}, {"member": "Nb(NEt2)3", "note": "Nb(NEt2)3⁺ has 1 new Nb–C contact at a bonding distance (2.60 Å). So this value isn't comparable with an intact ion's.", "ωB97M-V": 4.86, "PBE0-D3(BJ)": 4.8, "r²SCAN-D4": 4.74, "B2GP-PLYP-D3(BJ)": 4.64}], "agreement": {"margin": 0.05, "all methods": {"on_each_member's_sign": {"agree": 3, "disagree": 0}, "on_each_pair's_order": {"agree": 3, "disagree": 0}}, "PBE0-D3(BJ) against ωB97M-V": {"on_each_member's_sign": {"agree": 3, "disagree": 0}, "on_each_pair's_order": {"agree": 3, "disagree": 0}, "mean_difference": 0.0233, "mean_absolute_difference_as_percent_of_the_mean_size": 1.2, "mean_absolute_difference_in_changes_between_members_as_percent_of_their_mean_size": 27.1}, "r²SCAN-D4 against ωB97M-V": {"on_each_member's_sign": {"agree": 3, "disagree": 0}, "on_each_pair's_order": {"agree": 3, "disagree": 0}, "mean_difference": 0.00667, "mean_absolute_difference_as_percent_of_the_mean_size": 2.3, "mean_absolute_difference_in_changes_between_members_as_percent_of_their_mean_size": 44.3}, "B2GP-PLYP-D3(BJ) against ωB97M-V": {"on_each_member's_sign": {"agree": 3, "disagree": 0}, "on_each_pair's_order": {"agree": 3, "disagree": 0}, "mean_difference": -0.103, "mean_absolute_difference_as_percent_of_the_mean_size": 2.2, "mean_absolute_difference_in_changes_between_members_as_percent_of_their_mean_size": 34.3}}}, {"quantity": "the adiabatic electron affinity, in eV", "methods_and_checks": ["Single points in PySCF, in a triple-zeta basis with diffuse functions (quadruple zeta for CCSD(T)), on ωB97X-D3(BJ) structures, with a shared spin–orbit shift and, unless the value is vertical, zero-point energy. A member may never have been made. Each ion has the lowest form that any start reached. Other isomers weren't searched for, and may lie lower. The check that follows covers only the members that are marked as within it. On 36 measured adiabatic electron affinities of transition metals' compounds (mostly oxides and carbonyls, with only two halides), ωB97M-V is off by a mean of 0.20 eV (9.8%), which passes the limit of 12% that was set beforehand, as do its trends."], "members": [{"member": "Nb(NEt2)", "note": "In the reference determinant of B2GP-PLYP-D3(BJ), Nb(NEt2)⁻ is a mixture of spins (⟨S²⟩ is 4.11, against 3.75 for a pure quartet), which makes B2GP-PLYP-D3(BJ) less sure.", "ωB97M-V": 0.6, "PBE0-D3(BJ)": 0.36, "r²SCAN-D4": 0.34, "B2GP-PLYP-D3(BJ)": 0.47, "CCSD(T)": 0.71}, {"member": "Nb(NEt2)2", "note": "In the reference determinant of B2GP-PLYP-D3(BJ), Nb(NEt2)2⁻ is a mixture of spins (⟨S²⟩ is 2.73, against 2.00 for a pure triplet), which makes B2GP-PLYP-D3(BJ) less sure.", "ωB97M-V": 0.32, "PBE0-D3(BJ)": 0.11, "r²SCAN-D4": 0.1, "B2GP-PLYP-D3(BJ)": 0.02}, {"member": "Nb(NEt2)3", "ωB97M-V": 0.32, "PBE0-D3(BJ)": 0.32, "r²SCAN-D4": 0.28, "B2GP-PLYP-D3(BJ)": 0.13}], "agreement": {"margin": 0.05, "all methods": {"on_each_member's_sign": {"agree": 2, "disagree": 0, "too_close_to_tell": 1}, "on_each_pair's_order": {"agree": 1, "disagree": 0, "too_close_to_tell": 2}}, "PBE0-D3(BJ) against ωB97M-V": {"on_each_member's_sign": {"agree": 3, "disagree": 0}, "on_each_pair's_order": {"agree": 1, "disagree": 0, "too_close_to_tell": 2}, "mean_difference": -0.15, "mean_absolute_difference_as_percent_of_the_mean_size": 36.3, "mean_absolute_difference_in_changes_between_members_as_percent_of_their_mean_size": 85.7}, "r²SCAN-D4 against ωB97M-V": {"on_each_member's_sign": {"agree": 3, "disagree": 0}, "on_each_pair's_order": {"agree": 2, "disagree": 0, "too_close_to_tell": 1}, "mean_difference": -0.173, "mean_absolute_difference_as_percent_of_the_mean_size": 41.9, "mean_absolute_difference_in_changes_between_members_as_percent_of_their_mean_size": 78.6}, "B2GP-PLYP-D3(BJ) against ωB97M-V": {"on_each_member's_sign": {"agree": 2, "disagree": 0, "too_close_to_tell": 1}, "on_each_pair's_order": {"agree": 2, "disagree": 0, "too_close_to_tell": 1}, "mean_difference": -0.207, "mean_absolute_difference_as_percent_of_the_mean_size": 50.0, "mean_absolute_difference_in_changes_between_members_as_percent_of_their_mean_size": 60.7}}}, {"quantity": "the peak of the total cross section for ionisation by electrons, in Å²", "methods_and_checks": ["The binary-encounter-Bethe (BEB) model, on PySCF's Hartree–Fock orbitals with its threshold moved to DFT's ionisation energy, or on G₀W₀'s levels from ωB97X-D3(BJ). Both have core potentials beyond Ne. On 1 measured peak cross section of a transition metal's compound, BEB on Hartree–Fock's levels is off by 0.30 Å² (2.0%), but that is too few to judge."], "members": [{"member": "Nb(NEt2)", "BEB on Hartree–Fock's levels": 19.3, "BEB on G₀W₀'s levels": 22.6}, {"member": "Nb(NEt2)2", "BEB on Hartree–Fock's levels": 31.6, "BEB on G₀W₀'s levels": 36.9}, {"member": "Nb(NEt2)3", "BEB on Hartree–Fock's levels": 44.1, "BEB on G₀W₀'s levels": 52.0}], "agreement": {"BEB on G₀W₀'s levels against BEB on Hartree–Fock's levels": {"on_each_member's_sign": {"agree": 3, "disagree": 0}, "on_each_pair's_order": {"agree": 3, "disagree": 0}, "mean_difference": 5.5, "mean_absolute_difference_as_percent_of_the_mean_size": 17.4, "mean_absolute_difference_in_changes_between_members_as_percent_of_their_mean_size": 18.5}}}, {"quantity": "the mean static electronic polarisability, in Å³", "methods_and_checks": ["ωB97M-V without its VV10 term, in PySCF, with all electrons in x2c-TZVPPall and diffuse functions. The polarisability is the electronic part alone, from the dipole in small static fields. The check that follows covers only the members that are marked as within it. On 16 measured polarisabilities (of hydrides, halides, three metallocenes and OsO4), ωB97M-V is off by a mean of 0.31 Å³ (3.6%), which passes the limit of 6% that was set beforehand, as do its trends."], "members": [{"member": "Nb(NEt2)", "ωB97M-V": 22.9}, {"member": "Nb(NEt2)2", "ωB97M-V": 26.8}, {"member": "Nb(NEt2)3", "ωB97M-V": 34.1}]}]}